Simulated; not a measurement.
{"formula": "Eu4Mg3H14", "space_group": "P-62m", "property": "Mössbauer parameters", "of": {"nucleus": "151Eu"}, "method": {"name": "r²SCAN", "program": "dft", "known_error": "In our tests its isomer shifts missed 26 measured ones by 1.3 mm/s on average, of a range of 14."}, "notes": ["The parameters are for atoms at rest. Velocities are for the γ ray of 21.54 keV. The coupling is eQVzz, for the ground level's tabulated quadrupole moment Q of +903 mb (Stone, IAEA, INDC(NDS)-0833, 2021). A site's number counts its element's sites in the structure's order.", "The isomer shift is against EuF₃, from the density at the nucleus by a straight line that is fitted to the measured shifts of 26 sites. It spreads the shifts of Eu(II) about half as widely again as they are measured. For Eu(III) it has held only in oxides and a fluoride. Beside Cl and Br, r²SCAN left that ion partly divalent, and its shift 4 mm/s too low. We haven't compared this nucleus's calculated couplings with measured ones.", "Spin–orbit coupling is left out, which can move the gradients at and beside Eu. In our tests it moved some heavy elements' by next to nothing, and Bi's in Bi₂Se₃ by over half.", "The gradients are those of the magnetic state, whose order, uneven filling of the orbitals or slight distortion can give a site a gradient or an asymmetry that the structure's symmetry forbids.", "The remaining notes are on the crystal's structure and ground state.", "r²SCAN can make the volume of a compound of divalent Eu 5% too small.", "r²SCAN puts europium's filled 4f states too high, so the real gap may be much wider than r²SCAN's.", "r²SCAN can choose the wrong magnetic order, or give one to a crystal that really has none."], "values": {"sites": {"Eu1": {"isomer_shift_mm_per_s": -11.2, "quadrupole_coupling_mm_per_s": 15.28, "Vzz_1e21_V_per_m2": 12.2, "asymmetry": 0, "Vzz_axis": "along c"}, "Eu2": {"isomer_shift_mm_per_s": -9.6, "quadrupole_coupling_mm_per_s": -5.45, "Vzz_1e21_V_per_m2": -4.33, "asymmetry": 0, "Vzz_axis": "along c"}}, "mean_isomer_shift_mm_per_s": -10.4}, "structure": {"cell": {"a": 6.406, "c": 7.007}, "sites": [["Eu", "2c", "1/3", "2/3", 0], ["Eu", "2e", 0, 0, 0.2379], ["Mg", "3g", 0.4564, 0, 0.5], ["H", "2d", "1/3", "2/3", 0.5], ["H", "3f", 0.7354, 0, 0], ["H", "3g", 0.7659, 0, 0.5], ["H", "6i", 0.3884, 0, 0.2306]], "relaxed_in": "r²SCAN", "starting_structure": "a guess, made by putting other elements into another crystal's structure, and relaxing or resizing it with learned potentials"}, "ground_state": {"method": "r²SCAN", "program": "dft", "energy_above_hull_meV_per_atom": 3, "magnetic_order": "ferromagnetic"}, "notes_on_the_results": {"notes": ["No hyperfine field is given, since in our tests at Eu and Gd its contact part was 3 to 8 times the whole measured field."]}, "run_times": {"this_property": ["r²SCAN single point with electric field gradients (21 atoms, 6×6×6 k-mesh, spin-polarised): 32 s on 16 vCPUs (Intel Xeon)."]}}